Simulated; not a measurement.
{"formula": "CeCoGe3", "space_group": "I4mm", "property": "magnetic ground state among collinear orders", "method": {"name": "r²SCAN", "program": "dft", "known_error": "On compounds of Ce, Yb and the actinides in our tests, it told rightly whether a magnet has a net moment or is an antiferromagnet in 29 of 41, and gave moments to 30 of 43 that have no magnetic order."}, "notes": ["The moments are spins alone, and a site's is that within a sphere whose radius is about 0.4 of its atom's shortest bond.", "r²SCAN leaves the 4f electron of trivalent Ce at the Fermi level, which can make an insulator a metal. A partly filled 4f shell has several states in r²SCAN, and a calculation can end in one that is up to 0.1 eV per atom above the lowest.", "r²SCAN can give a metal moments that are too large, or that the real one lacks, and can choose the wrong order.", "The moment on Ce is the spin alone, without the orbital moment, which opposes the spin and is usually larger."], "caution": "Some of these results are doubtful; see the notes after them.", "values": {"magnetic_order": "antiferromagnetic", "kind_of_order_is_decided_in_this_method": true, "net_moment_μB_per_formula_unit": 0.0, "site_moments_μB": {"Ce": [0.88, -0.88], "Co": [0.05, -0.05]}, "list_of_orders": [{"order": "the ground state's order (spins opposed in half of the Ce–Ce pairs at 4.30 Å and half at 5.77 Å)", "energy_meV_per_magnetic_atom": -7.6}, {"order": "spins opposed in half of the Ce–Ce pairs at 4.30 Å and 1/4 at 5.77 Å", "energy_meV_per_magnetic_atom": -6.5}, {"order": "spins opposed in half of the Ce–Ce pairs at 4.30 Å and 3/4 at 5.77 Å", "energy_meV_per_magnetic_atom": -0.9}, {"order": "parallel spins", "energy_meV_per_magnetic_atom": 0}, {"order": "spins opposed in all of the Ce–Ce pairs at 4.30 Å and half at 5.77 Å", "energy_meV_per_magnetic_atom": 3.5}]}, "measured": ["The measured magnetic order of its Ce atoms is antiferromagnetic, in a two-up two-down pattern, k = (0, 0, 1/2), at 2 K, by neutron diffraction, on a single crystal (Smidman et al., Physical Review B, 2013).", "The measured ordered moment of its Ce atoms is 0.405 μB, at 2 K, by neutron diffraction, on a single crystal (Smidman et al., arXiv:1309.7840, 2013). In Ce the orbital moment opposes the spin and is often the larger, so the measured moment can't be compared with a calculated spin, and any nearness of the two is chance.", "A real order can be non-collinear, or repeat over a longer distance than any of the few arrangements that are calculated.", "An ordered moment that is measured by neutrons includes the orbital part, and in an antiferromagnet is lowered by zero-point fluctuations of the spins, while a calculated one is the spin within a sphere.", "Measured: saturation moment per atom 0.086 μB (single crystal, in a saturating field, along c, magnetization)."], "structure": {"cell": {"a": 4.298, "c": 9.782}, "sites": [["Ce", "2a", 0, 0, 0], ["Co", "2a", 0, 0, 0.333], ["Ge", "2a", 0, 0, 0.5658], ["Ge", "4b", 0, 0.5, 0.2401]], "relaxed_in": "r²SCAN", "starting_structure": "a measured one from the Crystallography Open Database"}, "ground_state": {"method": "r²SCAN", "program": "dft", "energy_above_hull_meV_per_atom": 0}, "notes_on_the_results": {"notes": ["By their coarse meshes of k-points, the list's energies can be several meV off.", "Spins are opposed in half of the Ce–Ce pairs at 4.30 Å and in half at 5.76 Å. The spins form alternating (101) layers, 3.9 Å apart.", "This is the lowest state found from seven collinear starts. The list's distances and energies, per Ce, are from rougher runs with fewer k-points, on the structure relaxed from parallel spins. With the two compared states relaxed and with the full k-points, this state lies 6.5 meV per Ce below parallel spins. The list leaves out further states, from +80 up."]}}